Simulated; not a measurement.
{"formula": "BaCuRuF7", "space_group": "Cc", "property": "spontaneous polarisation and its reversal", "method": {"name": "r²SCAN, with a search for a non-polar structure from which the Berry phase could be followed, at 0 K", "program": "The DFT code, with our own scripts for that search", "known_error": "The error of these figures isn't known, since our tests against measurement counted no such run."}, "notes": ["Of two far references that were found, DFT was given only the one that a learned potential, PET-OMat, chose after relaxing each itself. No value here is the potential's.", "References were sought only in the crystal's primitive cell. An antipolar order that needs a larger cell wasn't tried, and could lie far lower, even below the crystal.", "The search can miss a real ferroelectric, as in our tests it did NaNO₂, which reverses by turning its groups.", "The remaining notes are on the crystal's structure and ground state.", "r²SCAN can choose the wrong magnetic order, or give one to a crystal that really has none."], "caution": "Some of these results are doubtful; see the notes after them.", "values": {"spontaneous_polarisation_μC_per_cm2": null, "switching_barrier_upper_bound_meV_per_atom": null, "polar_well_depth_upper_bound_meV_per_atom": null, "ideal_switching_field_upper_bound_MV_per_cm": null}, "structure": {"cell": {"a": 10.822, "b": 10.066, "c": 5.642, "beta": 119.44}, "sites": [["Ba", "4a", 0, 0.1818, 0], ["Cu", "4a", 0.1906, 0.404, 0.6244], ["Ru", "4a", 0.3185, 0.1151, 0.8638], ["F", "4a", 0.0132, 0.3105, 0.5169], ["F", "4a", 0.1248, 0.4253, 0.2386], ["F", "4a", 0.1286, 0.0493, 0.7466], ["F", "4a", 0.2608, 0.2852, 0.9731], ["F", "4a", 0.265, 0.1936, 0.5095], ["F", "4a", 0.3749, 0.457, 0.7252], ["F", "4a", 0.3749, 0.0554, 0.2415]], "relaxed_in": "r²SCAN", "starting_structure": "a calculated one from the Open Quantum Materials Database"}, "ground_state": {"method": "r²SCAN", "program": "dft", "energy_above_hull_meV_per_atom": 39, "magnetic_order": "ferromagnetic"}, "notes_on_the_results": {"notes": ["This run failed a check, so its figures are only in these notes, as calculated, and aren't given as values. The non-polar structure that was found is so distant that, without a firm path to it, it says little of the polar well.", "No polarisation or barrier is given. The reference is a non-polar structure halfway to the reversed crystal, but its moments aren't the crystal's. Each atom is taken straight to a nearby place of its kind in the reversed copy, so routes on which a group turns far, and most on which layers slide, aren't tried.", "Relaxed with its symmetry held, the reference has space group C2/c, and came out 213 meV per atom above the crystal.", "With its own axes and origin, it has a = 11.487 Å, b = 10.087 Å, c = 5.473 Å and beta = 117.75°, with Ba at 4c (0.25, 0.25, 0), Cu at 4e (0, 0.0796, 0.25), Ru at 4e (0, 0.3911, 0.25), F at 4d (0.25, 0.25, 0.5), F at 8f (0.0265, 0.24, 0.0501), F at 8f (0.1091, 0.4679, 0.6981) and F at 8f (0.1174, 0.0359, 0.7107).", "The search found only far references, which take a large shear, or a shift of over 1.2 Å for some atom or 0.56 Å as a root mean square. A real crystal may well not switch by so long a route.", "The remaining notes are on the crystal's structure and ground state.", "Without a U, the gap in r²SCAN of a compound with moments on an open d shell can be several times too narrow.", "The ground state leaves out spin–orbit coupling, which is strong on Ru, and can change or remove the moments, and with them the order and any gap."]}, "run_times": {"this_property": ["The learned potential PET-OMat, screening of polarisation-switching paths (20 atoms, 2 paths): 30 s on 4 vCPUs (AMD EPYC).", "r²SCAN relaxation, 2 runs (20 atoms, 75 k-points, spin-polarised): 23 s (2 steps) and 46 s (10 steps) on 16 vCPUs (AMD EPYC).", "r²SCAN single point (20 atoms, 144 k-points, spin-polarised): 28 s on 16 vCPUs (AMD EPYC).", "r²SCAN single point with band energies, 2 runs (20 atoms, 144 k-points, spin-polarised): 56 s (bands at 47 k-points) and 63 s (bands at 171 k-points) on 16 vCPUs (AMD EPYC).", "Together these used 60 vCPU-minutes."]}}